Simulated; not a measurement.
{"formula": "AgVF6", "space_group": "C2/m", "property": "surface energy and band edges", "of": {"face": "(1 0 0)", "termination": "F, with 2 F at 1.14 Å beneath it as cut"}, "method": {"name": "r²SCAN on a slab", "program": "dft"}, "notes": ["The cut breaks 6.3 Ag–F (2.44 Å) bonds per nm², for the two new faces together.", "The slab is bare and stoichiometric. A learned potential (PET-OMat) chose its cut and starting positions, from which r²SCAN relaxed it.", "The remaining notes are on the crystal's structure and ground state.", "r²SCAN puts Cu's and Ag's filled d levels too high, so such a compound's gap is typically 1 to 2 eV too narrow, and can close."], "caution": "Some of these results are doubtful; see the notes after them.", "structure": {"cell": {"a": 8.079, "b": 6.165, "c": 5.184, "beta": 116.81}, "sites": [["Ag", "2a", 0, 0, 0], ["V", "2d", 0, 0.5, 0.5], ["F", "4i", 0.271, 0, 0.4714], ["F", "8j", 0.0702, 0.2954, 0.7736]], "relaxed_in": "r²SCAN", "starting_structure": "a calculated one, made by putting other elements into a structure from the Materials Project or the Crystallography Open Database and relaxing it with the learned potential PET-OMat", "slab": {"atoms": 32, "thickness_A": 14.4, "surface_cell": {"a": 5.18, "b": 6.16, "gamma": 90.0}}}, "values": {"surface_energy_J_per_m2": null, "ionisation_energy_eV": null, "electron_affinity_eV": null}, "ground_state": {"method": "r²SCAN", "program": "dft", "energy_above_hull_meV_per_atom": 9, "magnetic_order": "none"}, "notes_on_the_results": {"notes": ["More than 3.5 Å below the face, neighbouring atoms move 0.8 Å against each other as the slab relaxes, so it may no longer be a piece of this crystal. So its figures are unreliable, and none is given as a value.", "The remaining notes are on the crystal's structure and ground state.", "The crystal's relaxation moved far from the starting structure.", "The crystal lies 9 meV per atom above another structure of this formula, one from Alexandria in space group R-3."], "on_the_method": {"known_error": "None applies, since it gives no value."}}, "run_times": {"this_property": ["The learned potential PET-OMat, first guess at the structure, which DFT may not use (8 atoms): 10 s on 4 vCPUs (AMD EPYC).", "The learned potential PET-OMat, screening and relaxations of candidate slabs, 3 runs (at most 128 atoms): from 86 s (1 face) to 10 min (13 faces) on 16 vCPUs (AMD EPYC), summing to 16 min.", "r²SCAN relaxation in a fixed cell, 3 runs (cell with vacuum): from 21 s (32 atoms, 12 k-points, 8 steps) to 38 s (56 atoms, 4 k-points, 9 steps) on 16 vCPUs (AMD EPYC), summing to 97 s.", "r²SCAN single point, 4 runs: from 8 s (8 atoms, 112 k-points) to 40 s (32 atoms, 16 k-points, cell with vacuum) on 4 vCPUs (AMD EPYC), summing to 66 s.", "r²SCAN single point, 2 runs (cell with vacuum): 13 s (32 atoms, 16 k-points) and 19 s (56 atoms, 9 k-points) on 16 vCPUs (AMD EPYC).", "r²SCAN single point with band energies, 2 runs (8 atoms, bands at 1 k-point): 6 s (60 k-points) and 7 s (147 k-points) on 4 vCPUs (AMD EPYC).", "HSE06 single point with band energies (8 atoms, 147 k-points, bands at 6 k-points): 15 s on 16 vCPUs (AMD EPYC).", "Together these used 5.0 vCPU-hours.", "These runs were for 3 cuts of its faces together."]}}